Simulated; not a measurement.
{"formula": "Na2CaF4", "space_group": "I4_1/amd", "property": "electric field gradients and quadrupole couplings", "method": {"name": "r²SCAN", "program": "dft", "known_error": "In our tests on 74 crystals, 83 quadrupole couplings of various elements lay typically 10% from the measured ones, and within 25% four times in five, though small ones can be far off."}, "notes": ["The gradients are for atoms at rest. Vzz is the tensor's principal value of largest size. A coupling is the size of eQVzz/h, for the isotope's tabulated quadrupole moment Q (Stone, IAEA, INDC(NDS)-0833, 2021).", "The remaining notes are on the crystal's structure and ground state.", "The gap of a halide in r²SCAN is typically 25 to 35% too narrow, by our tests."], "caution": "Some of these results are doubtful; see the notes after them.", "structure": {"origin_choice": 2, "cell": {"a": 7.134, "c": 7.055}, "sites": [["Na", "8c", 0, 0, 0], ["Ca", "4b", 0, 0.25, 0.375], ["F", "16h", 0, 0.0615, 0.6857]], "relaxed_in": "r²SCAN", "starting_structure": "a calculated one from the Alexandria database"}, "values": {"sites": {"Na": {"Vzz_1e21_V_per_m2": 0.85, "asymmetry": 0.92, "Vzz_axis": "at right angles to c", "isotope": "23Na", "quadrupole_coupling_size_MHz": 2.13, "highest_NQR_line_MHz": 1.2}, "Ca": {"Vzz_1e21_V_per_m2": 4.14, "asymmetry": 0.0, "isotope": "43Ca", "quadrupole_coupling_size_MHz": 4.09, "highest_NQR_line_MHz": 0.876}, "F": {"Vzz_1e21_V_per_m2": 1.16, "asymmetry": 0.92}}}, "ground_state": {"method": "r²SCAN", "program": "dft", "energy_above_hull_meV_per_atom": 49, "magnetic_order": "none"}, "notes_on_the_results": {"notes": ["Where the asymmetry is near 1, Vzz's sign and axis say little."]}, "run_times": {"this_property": ["r²SCAN single point with electric field gradients (14 atoms, 6×6×6 k-mesh): 10 s on 4 vCPUs (Intel Xeon)."]}}